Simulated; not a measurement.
{"step": "cyclo[C(CH3)(O)CHCHCHCH]* → CH3C(O)CHCHCHCH*", "face": "Ir(111)", "about": "Part of a network of reactions for the thermal atomic layer deposition of Ir on itself. The slab was cut from the crystal at rev-vdW-DF2's lattice (a = 3.859 Å), and is 11.1 Å thick, with its lowest 67% of atoms held. In rev-vdW-DF2's tests of this slab with Cl, CO and an adatom, a finer k-mesh than the energies' moved an energy of adsorption by up to 0.02 eV (1.0%), a wider cell (where the site was the same) by 0.05 eV (2.3%), and more held layers by 0.06 eV (2.9%), where the percentages are of those energies' mean size.", "method": "Plane-wave PAW DFT in our DFT code. rev-vdW-DF2 made the structures and vibrations, from starts that learned potentials proposed, and r²SCAN+rVV10, optB88-vdW and RPBE are single points on those structures. optB88-vdW is close kin to rev-vdW-DF2, so their agreement shows little, and RPBE has no dispersion, so it binds large fragments too weakly. A star marks what is adsorbed. Each fragment is alone in its cell on a clean face, where a film that grows is crowded and rough. Energies are electronic, with no zero-point energy unless they say so. The slab is Ir96, with its lowest 64 atoms held, in a cell of 1.03 nm² by 30 Å, with a dipole correction. Its k-mesh is 2×2 shifted for structures and 3×3 shifted for energies, which are extrapolated from a Gaussian smearing of 0.2 eV. Each energy had a search for lower electronic states. rev-vdW-DF2's also tested for a magnet, and the other methods have spin only where it found one. Wavenumbers are with the slab held still, so by the reduced mass the stretch of a bond to one of its atoms is too low, by up to about half where that atom is much the lighter. Reactants and products are each at their lowest found, and apart, from runs that aren't among those timed here. Atoms count as bonded within 1.22 times the sum of their covalent radii plus 0.1 Å, and hollows of different stacking aren't told apart.", "search": "The learned potential PET-MAD began 18 scans and 40 guesses with the bonds half made, and refined the lowest, which it also tried at 24 other places. Another learned potential climbed from 32 copies of the lowest tops. DFT tried 1 of the lowest paths, and a lower one may exist. Moves between sites and conformers are taken to be faster than the step. One calculator jumped between all these structures, which is the likely cause of any warning on its trajectory's energy.", "known_errors": ["Against 15 barriers of small molecules on Ru, Rh, Ir and NiAl, derived from measurements (three are those of functionals that match molecular beams, one of them RPBE), the mean absolute error was 0.41 eV (46% of the mean size) in rev-vdW-DF2, 0.50 (55%) in r²SCAN+rVV10, 0.35 (39%) in optB88-vdW and 0.16 (18%) in RPBE. On average rev-vdW-DF2 put the 7 from the gas 0.56 eV (77%) too low, the 5 splittings on the surface 0.29 eV (31%) too low and the 3 recombinations 0.28 eV (22%) too high. In rev-vdW-DF2, 29 differences between them of over 0.2 eV (0.87 on average) were 58% off, and 86% had the right sign. So rev-vdW-DF2 missed our pass mark (0.2 eV and 25%, with differences under 50% off and 85% right in sign). RPBE met it. Trends between faces are barely tested. No measured case had a halogen, a precursor or a large ligand, or was on Mo or a silicide.", "A random 162 steps were searched again on PET-MAD alone, about three times as hard and from another seed. In rev-vdW-DF2 its top was over 0.1 eV lower (about 14% of a typical barrier) in 24, and that much higher in 11. Only 10 of the lower ones were converged saddles that lead to the products, and those were at most 0.5 eV lower.", "As a test of the program alone, VASP made r²SCAN+rVV10 single points on the same structures for 1099 steps of smaller fragments without spin. Its barriers differed from our DFT code's by a mean 0.004 eV (0.6% of their mean size), and by at most 0.03."], "outcome": "The top is a saddle that was converged on DFT's forces, with a negative curvature along its mode. DFT relaxations from its two sides gave the structures before and after it. Those could stop at 0.05 eV/Å, so either may be a shelf and no true minimum.", "top_above_the_reactants_eV": {"rev-vdW-DF2": 0.75, "r²SCAN+rVV10": 0.77, "optB88-vdW": 0.75, "RPBE": 0.75, "range": "0.02 eV, 3% of their mean size (0.02 eV without RPBE)"}, "reaction_energy_eV": {"rev-vdW-DF2": -0.12, "r²SCAN+rVV10": -0.23, "optB88-vdW": -0.11, "RPBE": -0.18, "range": "0.12 eV, 75% of their mean size (0.12 eV without RPBE)", "signs": "agree"}, "rates": {"about": "By transition-state theory, at kT/h over the highest in free energy of the top and the two sides, with no tunnelling, diffusion or count of equivalent paths. Where two fragments meet, a constant is per site, and is to be multiplied by both coverages. The adsorbate's atoms vibrate harmonically on a rigid slab, with imaginary modes and those under 50 cm⁻¹ raised to that, which understates the entropy of what is loosely bound.", "°C": [200, 300, 400], "forward": {"rev-vdW-DF2_zero_point_change_to_the_top_eV": -0.08, "rev-vdW-DF2_prefactor_over_the_top_at_300_°C_per_s": "2.1e+13", "log10_rate_constant_per_s": {"rev-vdW-DF2": [6.0, 7.4, 8.3], "r²SCAN+rVV10": [5.9, 7.2, 8.2], "optB88-vdW": [6.1, 7.4, 8.4], "RPBE": [6.1, 7.4, 8.4], "range": [0.2, 0.2, 0.2], "range_without_RPBE": [0.2, 0.2, 0.2]}}, "backward": {"rev-vdW-DF2_zero_point_change_to_the_top_eV": -0.02, "rev-vdW-DF2_prefactor_over_the_top_at_300_°C_per_s": "2.7e+12", "log10_rate_constant_per_s": {"rev-vdW-DF2": [3.3, 4.9, 6.0], "r²SCAN+rVV10": [2.0, 3.8, 5.1], "optB88-vdW": [3.5, 5.0, 6.2], "RPBE": [2.8, 4.5, 5.7], "range": [1.5, 1.2, 1.1], "range_without_RPBE": [1.5, 1.2, 1.1]}}}, "in_rev-vdW-DF2": {"apart": {"cyclo[C(CH3)(O)CHCHCHCH]*": "O to 1 Ir; C to 1 Ir (×4)", "CH3C(O)CHCHCHCH*": "C to 2 Ir; C to 1 Ir (×3); O to 1 Ir"}, "along_the_path": {"before": {"eV_against_the_top_on_the_structures_mesh": -0.72, "parting_C5–C7_Å": 1.57, "bonded": "O to 1 Ir; C to 1 Ir (×4)"}, "top": {"eV_against_the_top_on_the_structures_mesh": 0.0, "parting_C5–C7_Å": 2.21, "bonded": "O to 1 Ir; C to 1 Ir (×4)"}, "after": {"eV_against_the_top_on_the_structures_mesh": -0.55, "parting_C5–C7_Å": 3.24, "bonded": "O to 1 Ir; C to 2 Ir; C to 1 Ir (×3)"}}, "at_the_top": {"bonds_to_the_slab_Å": {"O6–Ir(s)": [2.06], "C7–Ir(s)": [2.0], "C9–Ir(s)": [2.16], "C11–Ir(s)": [2.28], "C13–Ir(s)": [2.13]}, "own_bonds_Å": {"C1–C5": 1.51, "C5–O6": 1.29, "C7–C9": 1.48, "C9–C11": 1.48, "C5–C13": 1.5, "C11–C13": 1.43}, "bader_charge_e": -0.43, "bader_charges_e": {"C1": 0.03, "C5": 0.73, "O6": -1.03, "C7": -0.2, "C9": -0.08, "C11": -0.07, "C13": -0.08}, "work_function_eV": {"clean": 5.75, "with_it": 4.48}, "d_band_centre_of_the_bonded_atoms_when_clean_eV": -2.13, "largest_move_of_a_slab_atom_Å": 0.16, "wavenumbers_cm-1": "403i 99 124 136 200 214 234 307 358 371 471 506 560 596 607 700 760 803 828 883 918 930 958 990 1013 1071 1133 1153 1262 1295 1314 1340 1363 1421 1427 2928 2982 2989 2996 3005 3027 3046", "structure_Å": "C1 0.00 0.00 4.14; H2 -0.68 -0.66 4.71; H3 -0.10 1.02 4.52; H4 1.03 -0.36 4.29; C5 -0.37 -0.08 2.68; O6 -0.06 -1.20 2.11; C7 0.83 1.62 1.96; H8 1.70 1.68 2.63; C9 -0.22 2.65 2.11; H10 -0.05 3.48 2.80; C11 -1.57 2.05 2.15; H12 -2.42 2.67 2.43; C13 -1.62 0.62 2.24; H14 -2.54 0.14 2.61; Ir(s) -0.31 -1.39 0.07; Ir(s) 1.09 0.99 0.08; Ir(s) -0.31 3.37 0.07; Ir(s) -1.75 0.97 0.15"}}, "run_times": ["a search for a fragment's poses with the learned potential PET-MAD (110 atoms): 930 s on 16 vCPUs (AMD EPYC).", "a search for a step's saddles with the learned potential PET-MAD (110 atoms): 1,417 s on 16 vCPUs (AMD EPYC).", "rev-vdW-DF2 search for a saddle and its ends in our DFT code, with the learned potential PET-MAD choosing the steps (110 atoms): 914 s on 16 vCPUs (AMD EPYC).", "rev-vdW-DF2 relaxation of a slab in our DFT code (96 atoms): 58 s on 16 vCPUs (AMD EPYC).", "rev-vdW-DF2 single point on a slab in our DFT code, with a search for lower electronic states, 3 runs (96 to 110 atoms): 37 to 677 s each on 16 vCPUs (AMD EPYC).", "r²SCAN+rVV10 single point on a slab in our DFT code, with a search for lower electronic states, 2 runs (96 to 110 atoms): 276 to 394 s each on 16 vCPUs (AMD EPYC).", "optB88-vdW single point on a slab in our DFT code, with a search for lower electronic states, 2 runs (96 to 110 atoms): 70 to 127 s each on 16 vCPUs (AMD EPYC).", "RPBE single point on a slab in our DFT code, with a search for lower electronic states, 2 runs (96 to 110 atoms): 52 to 85 s each on 16 vCPUs (AMD EPYC).", "searches for saddles and their ends with a learned potential, and not DFT (110 atoms): 17 s on one shared H100.", "rev-vdW-DF2 force constants of an adsorbate by finite differences in our DFT code, 3 runs (110 atoms): 801 to 923 s each on 16 vCPUs (AMD EPYC)."]}